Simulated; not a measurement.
{"formula": "Cu3Si", "space_group": "Pmmm", "property": "electric field gradients and quadrupole couplings", "method": {"name": "r²SCAN", "program": "dft", "known_error": "In our tests on 74 crystals, 83 quadrupole couplings of various elements lay typically 10% from the measured ones, and within 25% four times in five, though small ones can be far off."}, "notes": ["The gradients are for atoms at rest. Vzz is the tensor's principal value of largest size. A coupling is the size of eQVzz/h, for the isotope's tabulated quadrupole moment Q (Stone, IAEA, INDC(NDS)-0833, 2021). A site's number counts its element's sites in the structure's order."], "caution": "Some of these results are doubtful; see the notes after them.", "values": {"sites": {"Cu1": {"Vzz_1e21_V_per_m2": 2.04, "asymmetry": 0.64, "Vzz_axis": "along c (towards a neighbouring Si)", "isotope": "63Cu", "quadrupole_coupling_size_MHz": 10.9, "highest_NQR_line_MHz": 5.78}, "Cu2": {"Vzz_1e21_V_per_m2": -1.54, "asymmetry": 0.22, "Vzz_axis": "along c (towards a neighbouring Cu)", "isotope": "63Cu", "quadrupole_coupling_size_MHz": 8.22, "highest_NQR_line_MHz": 4.14}, "Si": {"Vzz_1e21_V_per_m2": 2.04, "asymmetry": 0.71}}}, "structure": {"cell": {"a": 2.615, "b": 3.599, "c": 4.999}, "sites": [["Cu", "1a", 0, 0, 0], ["Cu", "2t", 0.5, 0.5, 0.2511], ["Si", "1c", 0, 0, 0.5]], "relaxed_in": "r²SCAN", "starting_structure": "a calculated one from the Alexandria database"}, "ground_state": {"method": "r²SCAN", "program": "dft", "energy_above_hull_meV_per_atom": 93, "magnetic_order": "none"}, "notes_on_the_results": {"notes": ["By Löwdin's projections, Cu1's d orbitals hold 9.76 electrons, and dxy + dx²−y² − (dxz + dyz)/2 − dz² is +0.06, with z along the axis of Vzz; Cu2's d orbitals hold 9.74 electrons, and dxy + dx²−y² − (dxz + dyz)/2 − dz² is −0.02, with z along the axis of Vzz. These counts move charge from anions to cations, so they compare only between sites with like neighbours, and to about 0.03 electron. A positive imbalance makes Vzz more positive, but uneven p orbitals, which aren't counted, often outweigh it.", "At Si, a coarser mesh of k-points may change the gradient by up to a quarter, or by 0.04 × 10²¹ V/m² where it is small.", "The remaining notes are on the crystal's structure and ground state.", "Another structure of this formula, one built by analogy in space group Pmmn, lies 81 meV per atom below the crystal."]}, "run_times": {"this_property": ["r²SCAN single point with electric field gradients, 2 runs (4 atoms): 14 s (8,280 k-points) and 29 s (20,832 k-points) on 16 vCPUs (AMD EPYC).", "r²SCAN single point (4 atoms, 4,480 k-points): 36 s on 4 vCPUs (AMD EPYC).", "Together these used 14 vCPU-minutes."]}}